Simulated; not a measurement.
{"formula": "CsKPdTe2", "space_group": "Imm2", "property": "Bader charges", "method": {"name": "r²SCAN+rVV10, with Bader's analysis of the density", "program": "our DFT code", "known_error": "In our tests on over 100 crystals, our DFT code's and VASP's mean charges of an element differed by 0.01 e in the median, and by about 0.3 e at most, in perchlorates, where our DFT code's match a calculation with all the electrons."}, "notes": ["A Bader charge is not an oxidation state: in a salt it's usually smaller, and in an alloy it also counts how the atoms share the space.", "Our own script averages the atoms' charges, and gives any maximum of the density on a bond between two like atoms of a non-metal or metalloid to those atoms.", "The values leave out spin–orbit coupling.", "The remaining notes are on the crystal's structure and ground state.", "Without spin–orbit coupling, a narrow gap in r²SCAN+rVV10 of a compound of Sb, Te, Hg or Tl can be too wide as well as too narrow."], "values": {"mean_charges_e": {"Cs": 0.72, "K": 0.8, "Pd": -0.23, "Te": -0.65}, "mean_basin_volumes_Å3": {"Cs": 37.0, "K": 24.8, "Pd": 25.7, "Te": 44.5}}, "structure": {"cell": {"a": 4.038, "b": 8.17, "c": 10.712}, "sites": [["Cs", "2a", 0, 0, 0], ["K", "2a", 0, 0, 0.3978], ["Pd", "2b", 0, 0.5, 0.1945], ["Te", "4d", 0, 0.2125, 0.6938]], "relaxed_in": "r²SCAN+rVV10", "starting_structure": "a calculated one from the Open Quantum Materials Database"}, "ground_state": {"method": "r²SCAN+rVV10", "program": "our DFT code", "energy_above_hull_meV_per_atom": 21, "magnetic_order": "none"}, "run_times": {"this_property": ["Our DFT code, r²SCAN+rVV10 single point with Bader charges (5 atoms, 288 k-points): 44 s on 4 vCPUs (Intel Xeon)."]}}